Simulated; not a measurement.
{"formula": "LiMgCd6", "space_group": "P-6m2", "property": "relaxed structure and formation energy", "method": {"name": "r²SCAN", "program": "dft", "known_error": "On alloys and other crystals with few anions or none in our tests, it missed measured formation enthalpies by 0.05 eV per atom and volumes by 1.5% on average. Its competing phases and elements may have used any of our builds. Put on one zero, their energies agreed within 0.13 meV per atom in nine of ten, but about one magnetic run in fifty ended in another state."}, "notes": ["A learned potential took the relaxation's first steps, and DFT finished it. No distortion of lower symmetry was looked for, except any that an order of spins or orbitals brings, so the crystal may be unstable against one.", "The hull is built from a list of measured and predicted phases of these elements, in the same method. Most of those were relaxed by a learned potential and then loosely by DFT, which in a few left the potential's cell as it was.", "The states at the Fermi level are averaged over about 0.1 eV.", "A label such as Cd1 counts that element's sites, in the structure's order.", "The formation energy is relative to bcc Li, hcp Mg and hcp Cd.", "Our list of phases has no other structure of this formula, so none was compared."], "values": {"formation_energy_eV_per_atom": -0.133, "energy_above_hull_meV_per_atom": 0, "cohesive_energy_eV_per_atom": 1.35, "band_gap_eV": 0.0, "states_at_fermi_level_per_eV_per_atom": 0.26, "unenhanced_sommerfeld_coefficient_mJ_per_K2_per_mol_of_atoms": 0.61, "density_g_per_cm3": 7.21, "volume_Å3_per_atom": 20.32, "magnetic_order": "none", "dimensions_of_bonding": 3, "is_polar": false, "nearest_neighbours_Å": {"Li–Cd": 3.0, "Mg–Cd": 3.03}, "neighbours": {"Li": "12 Cd (6 at 3.00 and 6 at 3.10 Å) [anticuboctahedron]", "Mg": "12 Cd (6 at 3.03 and 6 at 3.10 Å) [anticuboctahedron]", "Cd1": "2 Mg at 3.03 Å, 8 Cd (4 at 3.04, 2 at 3.09 and 2 at 3.11 Å) and 2 Li at 3.10 Å [anticuboctahedron]", "Cd2": "2 Li at 3.00 Å, 8 Cd (2 at 3.03, 4 at 3.04 and 2 at 3.18 Å) and 2 Mg at 3.10 Å [anticuboctahedron]"}, "lowest_mixture_of_other_formulas": [{"formula": "LiCd3", "space_group": "P6_3/mmc", "share_of_atoms": 0.5, "formation_energy_eV_per_atom": -0.188, "structure_is_from": "the Materials Project"}, {"formula": "MgCd3", "space_group": "P6_3/mmc", "share_of_atoms": 0.5, "formation_energy_eV_per_atom": -0.056, "structure_is_from": "the Materials Project"}], "energy_above_that_mixture_meV_per_atom": -11}, "structure": {"cell": {"a": 6.201, "c": 4.881}, "sites": [["Li", "1a", 0, 0, 0], ["Mg", "1d", "1/3", "2/3", 0.5], ["Cd", "3j", 0.5007, 0.4993, 0], ["Cd", "3k", 0.8373, 0.1627, 0.5]], "relaxed_in": "r²SCAN", "before_relaxation": {"source": "a calculated one from the Alexandria database", "space_group": "P-6m2", "cell": {"a": 6.207, "c": 5.071}, "sites": [["Li", "1a", 0, 0, 0], ["Mg", "1d", "1/3", "2/3", 0.5], ["Cd", "3j", 0.5004, 0.4996, 0], ["Cd", "3k", 0.8361, 0.1639, 0.5]]}}, "notes_on_the_results": {"notes": ["The relaxed crystal is itself among the listed phases, one from Alexandria.", "No lower state came from starting with parallel spins."]}, "run_times": {"relaxation_and_ground_state": ["The learned potential PET-MAD, first guess at the structure, which DFT may not use (8 atoms): 10 s on 4 vCPUs (Intel Xeon).", "r²SCAN single point, 5 runs (8 atoms): from 15 s (288 k-points, light settings) to 31 s (640 k-points) on 4 vCPUs (Intel Xeon), summing to 2.0 min.", "r²SCAN relaxation (8 atoms, 288 k-points, 5 steps): 33 s on 4 vCPUs (Intel Xeon).", "r²SCAN relaxation (8 atoms, 640 k-points, 6 steps): 18 s on 16 vCPUs (Intel Xeon).", "r²SCAN single point with band energies (8 atoms, 392 k-points, bands at 148 k-points): 12 s on 16 vCPUs (Intel Xeon).", "Together these used 19 vCPU-minutes."]}}